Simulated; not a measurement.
{"formula": "WMoSe4", "space_group": "P-6m2", "property": "point defect", "of": {"defect": "Gd on W's site"}, "method": {"name": "HSE06 supercell at one k-point, with the atoms held where r²SCAN+rVV10 left them after a search in PBEsol, and corrected for its size, with the 4f electrons of Gd held in the core, as many as Gd³⁺ has", "program": "VASP 6.6.1, with our DFT code for the band gap and the permittivities, and pydefect 0.10.1 for the correction", "known_error": "This sort of defect wasn't checked systematically, but donors' levels deeper than 0.1 eV were 0.3 eV from measured ones on average, and anion vacancies' 0.5 eV; any level at which the 4f shell of Gd gains or loses an electron is missing, and so is any charge that needs one."}, "notes": ["Charges from +1 to −1 were calculated, in a supercell of 54 atoms whose images lie 9.9 Å apart. There, at one mean-value k-point, away from Γ, VASP relaxed nine defect structures with PBEsol, and then, with r²SCAN+rVV10, the best at each charge that the defect held. A relaxation stops, often at its first step in the second functional, once it is predicted to gain under 4 meV more in the first or 8 meV in the second, and that gain is counted. One that runs out of steps may have up to 50 meV left. The size correction (after Kumagai and Oba) uses a static permittivity of 6.6 to 15.5 by axis.", "The 4f electrons of Gd are held in the core, so any band edge, level or trapping that they would bring is left out."], "caution": "Some of these results are doubtful; see the notes after them.", "values": {"host_band_gap_eV": 1.42, "stable_charges": [0, -1], "further_charges_may_be_stable": true, "transition_levels": [{"charges": "0/-1", "above_valence_band_eV": null, "below_conduction_band_eV": null}]}, "structure": {"cell": {"a": 3.305, "c": 13.125}, "sites": [["W", "1a", 0, 0, 0], ["Mo", "1d", "1/3", "2/3", 0.5], ["Se", "2h", "1/3", "2/3", 0.1267], ["Se", "2i", "2/3", "1/3", 0.3737]], "relaxed_in": "r²SCAN+rVV10", "starting_structure": "a calculated one from the Open Quantum Materials Database"}, "ground_state": {"method": "r²SCAN+rVV10", "program": "our DFT code", "energy_above_hull_meV_per_atom": 3, "magnetic_order": "none"}, "notes_on_the_results": {"notes": ["VASP then ran HSE06 on four of the defect's structures and on the perfect cell, with the atoms held. Those are the states that were stable in r²SCAN or might become so, and the hybrid hasn't tested any other charge. The valence-band top is the perfect cell's highest level, moved by r²SCAN's step from its k-point to the true top, and the gap of 1.4 eV is HSE06's by our DFT code. These values leave out spin–orbit coupling, which narrows the ground state's gap by 0.07 eV.", "A carrier is widely spread in the hybrid. In so small a cell its exchange with itself and the size correction then make its level too deep, so that isn't settled. In our tests such acceptors came out 0.15 to 0.35 eV deeper than measured.", "As the Fermi level rises through the gap, the defect's charge goes from 0 to −1. (0/−1) isn't settled, and came out 0.45 eV above the valence-band top and 0.97 eV below the conduction-band bottom. No positive state was found to be stable in the gap (though the crossing (+1/0) lies only 0.17 eV inside the valence band).", "Counting from the valence-band top, the study from r²SCAN+rVV10's energies, in the same gap, has (0/−1) not settled.", "At a charge of −1, with two unpaired electrons and 87% of the atoms' spin on six W and one Gd, it has 6 Se at 2.72 Å, where W had 6 Se at 2.53 Å. At a charge of 0, with one unpaired electron and 89% of the atoms' spin on six W, it has 6 Se at 2.71 Å, where W had 6 Se at 2.53 Å.", "At a charge of 0 a carrier has a wide orbital, which in so small a cell gains up to 0.12 eV too much by exchange with itself, so it may be bound that much less.", "No charge more negative than −1 was calculated, though it may reach one, so a level may be missing. This Gd has three valence electrons fewer than the W that it replaces, so the defect could take electrons as far as a charge of −3, and may well have further acceptor levels. Each charge's spin was chosen in PBEsol, at a k-point that splits degenerate levels, so a higher one may be the true one. Only the nearest neighbours are listed, so longer bonds may be left out.", "The remaining notes are on the crystal's structure and ground state.", "The crystal's relaxation began in space group Amm2 with 6 atoms in the primitive cell, and ended within 0.03 Å of the higher symmetry of space group P-6m2.", "At its size, the gap in r²SCAN+rVV10 is typically 20 to 40% too narrow, by our tests, and can be under half the real one."]}, "run_times": {"this_property": ["Our DFT code, r²SCAN single point, 2 runs (6 atoms): 6 s (96 k-points) and 13 s (363 k-points) on 4 vCPUs (AMD EPYC).", "Our DFT code, r²SCAN single point with band energies, 4 runs (6 atoms): from 12 s (96 k-points, bands at 131 k-points) to 16 s (96 k-points, bands at 56 k-points) on 4 vCPUs (AMD EPYC), summing to 55 s.", "Our DFT code, HSE06 single point with band energies (6 atoms, 128 k-points, bands at 4 k-points): 72 s on 16 vCPUs (AMD EPYC).", "Our DFT code, r²SCAN DFPT Γ-point phonons, permittivity and Born charges with their ground state (6 atoms, 200 k-points, further k-points of its own for the field's response): 44 s on 16 vCPUs (AMD EPYC).", "pydefect, finite-size charge corrections, 10 runs: 2 to 4 s each on 4 vCPUs, summing to 22 s.", "Its runs, timed or not, include those on the perfect crystal, and the semilocal search for the defect's structures."]}}